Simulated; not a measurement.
{"formula": "BaCaFeF7", "space_group": "P2/c", "property": "lattice thermal conductivity", "of": {"temperature_K": 600}, "method": {"name": "the phonons' Boltzmann equation with three-phonon, four-phonon and isotope scattering but none by spins, and wave-like tunnelling between branches, on forces from r²SCAN+U", "program": "The DFT code, phono3py 4.13 and FourPhonon 1.3, with our own scripts for the force constants", "known_error": "In our tests near 300 K, some in PBEsol, crystals that were too anharmonic for this method or had imaginary modes came out at 0.3 to 4 times the measured value."}, "notes": ["The crystal is taken as perfectly ordered, and any mixing of its elements on one kind of site, as in a solid solution, would usually lower the conductivity, and greatly if their masses differ widely.", "The forces are those of the antiferromagnetic state that was calculated, at 0 K. Heat that the spins carry is left out, and so is their scattering of phonons. That scattering would lower the lattice's part, above all where the spins are disordered. In our test at 300 K, MnF₂, MnO and MnTe, and NiO and Fe₂O₃ with a U, came out at 0.7 to 1.4 times their measured conductivities, but Cr₂O₃ at 3.4 times.", "An element's sites are numbered in the order in which the structure lists them.", "Wavevectors q are in the reciprocal axes of the conventional cell.", "The remaining notes are on the crystal's structure and ground state.", "In our tests on five chlorides and bromides, the gap in r²SCAN with a U was up to 1.5 eV too narrow. We have tested no fluoride, whose gap may be several eV too narrow.", "r²SCAN+U can choose the wrong magnetic order, or give one to a crystal that really has none."], "caution": "Some of these results are doubtful; see the notes after them.", "structure": {"cell": {"a": 5.428, "b": 5.435, "c": 19.715, "beta": 103.71}, "sites": [["Ba", "4g", 0.1785, 0.2398, 0.4309], ["Ca", "2e", 0, 0.6798, 0.25], ["Ca", "2f", 0.5, 0.2099, 0.25], ["Fe", "4g", 0.3244, 0.2265, 0.6193], ["F", "4g", 0.0035, 0.2846, 0.9439], ["F", "4g", 0.1496, 0.0207, 0.6777], ["F", "4g", 0.24, 0.3795, 0.3102], ["F", "4g", 0.2474, 0.4971, 0.6756], ["F", "4g", 0.3412, 0.0631, 0.0632], ["F", "4g", 0.3696, 0.1218, 0.8146], ["F", "4g", 0.4778, 0.4061, 0.5596]], "relaxed_in": "r²SCAN+U (U = 2.5 eV on Fe)", "starting_structure": "a guess, made by putting other elements into another crystal's structure, and relaxing or resizing it with learned potentials"}, "values": {"conductivity_W_per_m_K": null}, "ground_state": {"method": "r²SCAN+U", "program": "dft", "energy_above_hull_meV_per_atom": 3, "magnetic_order": "antiferromagnetic"}, "notes_on_the_results": {"notes": ["The conductivity isn't settled, since at 600 K the calculated widths of its phonons are on average 15.4% of their frequencies, counting none as over 100%, and we trust this perturbation theory only up to 8%. Without four-phonon scattering, whose calculated rates are unsure once they are so high, the mean width would be 10.2%. The fitted force constants give no imaginary phonon.", "The solution itself came to 0.80 W/(m K), as a mean over directions. That and the figures below may be far off, and count as no values. In our tests, crystals that were too anharmonic mostly came out at 0.4 to 0.9 times their measured conductivities, but CuI at 4 times. The force constants were fitted to the forces in 70 randomly displaced supercells, with Born charges found by perturbation theory with PBEsol+U, on the crystal as relaxed in that, with a U of 3.5 eV on Fe.", "By direction, the solution came to 0.86 W/(m K) along a, 0.79 along b and 0.75 along c.", "The heat capacity is 2.82 MJ/(m³ K). In displacements as large as classical thermal motion's, the cubic forces are 30% of the harmonic ones. The strongest bonds set that figure, which says little of a loosely held atom. Over all the modes, most of which carry little heat, the phonons' widths are on average 15.4% of their frequencies, and would be 10.2% without four-phonon scattering. Four-phonon collisions make 29% of the scattering of those that carry the heat.", "Half of the heat is carried by phonons below 45 cm⁻¹, and nine tenths below 320, in a spectrum that reaches 591 and whose widest gap runs from 423 to 457. Half is carried by free paths of over 1.5 nm, in modes that hold 0.87% of the heat capacity. Half is carried by phonons that are faster than 1.9 km/s, and half by those that live longer than 0.76 ps. These medians follow whichever modes still carry the heat, so more scattering can raise them.", "By frequency, in steps of 50 cm⁻¹ from zero, the shares of the heat are 53, 21, 5, 4, 3, 2, 3, 3 and 1%, with 5% above 450. By branch, counted from the lowest at each wavevector, the first 6 carry 19, 17, 7, 6, 11 and 3%, and the other 114 together 37%.", "These are the 8 modes with the largest shares of the heat on this mesh of 147 wavevectors, each with its number of equivalent wavevectors, its frequency, speed and lifetime, and their joint share: branch 5 at q = (0, 0, 1/3), ×2, 31 cm⁻¹, 5.0 km/s, 3.4 ps, 5.2%; branch 5 at q = (1/7, 0, −1/3), ×2, 44 cm⁻¹, 3.9 km/s, 2.0 ps, 3.2%; branch 1 at q = (1/7, 0, 0), ×2, 21 cm⁻¹, 2.6 km/s, 4.3 ps, 2.9%; branch 1 at q = (1/7, 0, −1/3), ×2, 23 cm⁻¹, 2.7 km/s, 3.5 ps, 2.6%; branch 2 at q = (0, 1/7, 0), ×2, 25 cm⁻¹, 2.7 km/s, 3.2 ps, 2.4%; branch 2 at q = (0, 1/7, 1/3), ×4, 29 cm⁻¹, 2.6 km/s, 2.1 ps, 2.3%; branch 2 at q = (1/7, 0, −1/3), ×2, 25 cm⁻¹, 2.6 km/s, 3.2 ps, 2.2%; branch 2 at q = (1/7, 0, 0), ×2, 26 cm⁻¹, 2.8 km/s, 2.6 ps, 2.0%. The modes nearest Γ also stand for the longer waves that the mesh misses, so their shares, and those of the lowest frequencies, depend on the mesh. The four-phonon rates are sampled at random, so the lifetime and share of a mode that is scattered mostly that way can be far off.", "It would be 13% higher without four-phonon scattering, the same with one isotope of each element, and the same by relaxation times, which treat every collision as resisting the flow. Tunnelling between modes gives 74% of it, or 0.59 W/(m K), which is left out of the shares of the heat above. Our own correction for the longest sound waves, which phono3py's mesh samples poorly, gives 4% of the conductivity. In grains of 100 nm, whose walls scatter every phonon, it is 0.79 W/(m K), or 99% as much. That includes 0.59 W/(m K) of tunnelling, which was calculated again with the walls' scattering added to the modes' widths. Of the heat in those grains, tunnelling aside, half is carried below 48 cm⁻¹ and nine tenths below 326, and the lowest three branches carry 42%. With tunnelling, the conductivity within such a grain is 0.85 W/(m K) along a, 0.78 along b and 0.74 along c. Tunnelling isn't calculated again for the mean values without four-phonon scattering and with one isotope of each element, but is held at 0.59 W/(m K).", "By the fitted force constants, the lowest optical mode at Γ is 32 cm⁻¹, moving the atoms mostly along b, with 53% of its kinetic energy on F (18% on F7), 18% on Ba, 16% on Fe and 13% on Ca; and the lowest mode of the waves that double the cell, at q = (0, 0, 1/2), is 16 cm⁻¹, with 42% of its kinetic energy on F, 30% on Ba, 17% on Fe and 12% on Ca. Under 40 cm⁻¹ the fit can be off by tens of cm⁻¹, and can hide a weak instability. A mode can be low because its atoms are heavy, so these shares needn't show which atom is held most loosely.", "At 600 K its phonons are strongly damped. Heat then also shifts their frequencies, which is left out, and can change the value by a third or more.", "A separate calculation of its harmonic spectrum, by frozen waves, found no imaginary mode at its own wavevectors."]}, "run_times": {"this_property": ["Drawing of randomly displaced supercells: 5 s on 4 vCPUs (AMD EPYC).", "r²SCAN+U single point, 74 runs (spin-polarised): from 22 s (120 atoms, 2 k-points) to 3.8 min (200 atoms, 3 k-points) on 16 vCPUs, summing to 88 min.", "PBEsol+U single point (40 atoms, 18 k-points, spin-polarised): 92 s on 4 vCPUs (Intel Xeon).", "PBEsol+U single point (40 atoms, 72 k-points, spin-polarised): 1.8 min on 16 vCPUs (Intel Xeon).", "PBEsol+U relaxation (40 atoms, 18 k-points, spin-polarised, 5 steps): 38 s on 16 vCPUs (Intel Xeon).", "PBEsol+U single point with band energies, 2 runs (40 atoms, 72 k-points, spin-polarised): 2.5 min (bands at 25 k-points) and 3.1 min (bands at 53 k-points) on 16 vCPUs (Intel Xeon).", "PBEsol+U DFPT permittivity and Born charges with their ground state (40 atoms, 18 k-points, further k-points of its own for the field's response, spin-polarised): 2.0 min on 16 vCPUs (Intel Xeon).", "phono3py and FourPhonon, phonon Boltzmann transport with three-phonon scattering and randomly sampled four-phonon processes, after a fit of force constants to given forces (40 atoms, 147 three-phonon q-points): 24 min on 16 vCPUs (AMD EPYC).", "Together these used 32 vCPU-hours."]}}